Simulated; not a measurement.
{"formula": "Na2Cu2ThSe4", "space_group": "C2/m", "property": "relaxed structure and formation energy", "method": {"name": "r²SCAN", "program": "our DFT code", "known_error": "On compounds other than oxides and halides in our tests, it missed measured formation enthalpies by 0.06 eV per atom and volumes by 1.6% on average. Its competing phases and elements may have used any of our builds. Put on one zero, their energies agreed within 0.13 meV per atom in nine of ten, but about one magnetic run in fifty ended in another state."}, "notes": ["A learned potential took the relaxation's first steps, and DFT finished it. No distortion of lower symmetry was looked for, except any that an order of spins or orbitals brings, so the crystal may be unstable against one.", "The values with spin–orbit coupling rest on a further run, with no atom moved. All the others leave it out. In our tests on ThN and ThTe, the coupling raised the formation energy by 0.01 eV per atom in our DFT code, but by 0.06 and 0.03 in VASP.", "The hull is built from a list of measured and predicted phases of these elements, in the same method. Most of those were relaxed by a learned potential and then loosely by DFT, which in a few left the potential's cell as it was.", "In our tests the cohesive energies of 22 transition metals missed by 0.4 eV per atom on average, and a compound carries its elements' errors in proportion.", "In our tests the cohesive energies of Th to Cm missed by up to 1 eV per atom.", "A label such as Se1 counts that element's sites, in the structure's order.", "The formation energy is relative to bcc Na, fcc Cu, fcc Th and trigonal Se.", "Our list of phases has no other structure of this formula, so none was compared.", "Thorium has no stable isotope, so this crystal is radioactive.", "r²SCAN puts Cu's and Ag's filled d levels too high, so such a compound's gap is typically 0.6 to 1.1 eV too narrow, and can close."], "structure": {"cell": {"a": 14.75, "b": 4.07, "c": 7.648, "beta": 113.65}, "sites": [["Na", "4i", 0.1353, 0, 0.5722], ["Cu", "4i", 0.3136, 0, 0.0035], ["Th", "2a", 0, 0, 0], ["Se", "4i", 0.2137, 0, 0.205], ["Se", "4i", 0.4836, 0, 0.2568]], "relaxed_in": "r²SCAN", "before_relaxation": {"source": "a calculated one from the Alexandria database", "space_group": "C2/m", "cell": {"a": 14.769, "b": 4.093, "c": 7.631, "beta": 112.47}, "sites": [["Na", "4i", 0.1361, 0, 0.573], ["Cu", "4i", 0.3148, 0, 0.0015], ["Th", "2a", 0, 0, 0], ["Se", "4i", 0.2119, 0, 0.2066], ["Se", "4i", 0.482, 0, 0.2567]]}}, "values": {"formation_energy_eV_per_atom": -1.215, "energy_above_hull_meV_per_atom": 25, "cohesive_energy_eV_per_atom": 4.1, "band_gap_eV": 1.0, "gap_is_direct": true, "least_direct_gap_eV": 1.0, "density_g_per_cm3": 5.69, "volume_Å3_per_atom": 23.37, "magnetic_order": "none", "formation_energy_with_spin_orbit_eV_per_atom": -1.213, "band_gap_with_spin_orbit_eV": 1.0, "least_direct_gap_with_spin_orbit_eV": 1.0, "dimensions_of_bonding": 3, "is_polar": false, "nearest_neighbours_Å": {"Cu–Se": 2.48, "Th–Se": 2.9, "Na–Se": 2.99}, "neighbours": {"Na": "7 Se at 2.99 to 3.44 Å and 1 Cu at 3.29 Å", "Cu": "4 Se (1 at 2.48 and 3 at 2.52 Å), 2 Cu at 2.75 Å, 1 Na at 3.29 Å and 2 Th at 3.43 Å [CuSe₄ tetrahedron, angles 100 to 114°]", "Th": "6 Se at 2.90 Å and 4 Cu at 3.43 Å [ThSe₆ octahedron]", "Se1": "3 Cu at 2.52 Å, 1 Th at 2.90 Å and 3 Na (2 at 2.99 and 1 at 3.44 Å)", "Se2": "1 Cu at 2.48 Å, 2 Th at 2.90 Å and 4 Na (2 at 3.26 and 2 at 3.28 Å)"}, "shortest_distances_of_other_pairs_Å": {"Na–Na": 3.69}, "lowest_mixture_of_other_formulas": [{"formula": "Na2ThSe3", "space_group": "C2/m", "share_of_atoms": 0.667, "formation_energy_eV_per_atom": -1.78, "structure_is_from": "Alexandria"}, {"formula": "Cu3Se2", "space_group": "P-42_1m", "share_of_atoms": 0.278, "formation_energy_eV_per_atom": -0.191, "structure_is_from": "the Materials Project"}, {"formula": "Cu", "share_of_atoms": 0.056}], "energy_above_that_mixture_meV_per_atom": 25}, "notes_on_the_results": {"notes": ["Through its 7 Se, Na shares faces with 3 Na and 1 Th, edges with 4 Na, 3 Cu and 1 Th, and corners with 7 Cu and 6 Th. Through its 4 Se, Cu shares edges with 3 Na, 2 Cu and 2 Th, and corners with 7 Na, 2 Cu (Cu–Se–Cu 108°) and 1 Th. Through its 6 Se, Th shares faces with 2 Na, edges with 2 Na, 4 Cu and 2 Th, and corners with 12 Na and 2 Cu.", "No moments survive from a start with parallel spins.", "The band gap is direct, at Γ."]}, "run_times": {"relaxation_and_ground_state": ["The learned potential PET-MAD, first guess at the structure, which DFT may not use (9 atoms): 10 s on 4 vCPUs (Intel Xeon).", "Our DFT code, r²SCAN single point, 3 runs (9 atoms): from 4 s (36 k-points) to 33 s (48 k-points, spin-polarised) on 4 vCPUs, summing to 64 s.", "Our DFT code, r²SCAN relaxation (9 atoms, 48 k-points, 7 steps): 20 s on 4 vCPUs (Intel Xeon).", "Our DFT code, r²SCAN single point with band energies, 2 runs (9 atoms, 48 k-points): 14 s (bands at 5 k-points) and 22 s (bands at 86 k-points) on 4 vCPUs (Intel Xeon).", "Our DFT code, r²SCAN+SOC single point with band energies (9 atoms, 36 k-points, bands at 10 k-points): 16 s on 16 vCPUs (Intel Xeon).", "Together these used 13 vCPU-minutes."]}}